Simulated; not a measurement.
{"formula": "Ca4CdSe5", "space_group": "R-3m", "property": "refractive index and optical absorption", "method": {"name": "r²SCAN+rVV10 by independent particles, moved to HSE06's gap, without excitons, local fields, phonons or spin–orbit coupling", "program": "dft", "known_error": "In our tests on 54 crystals with direct gaps over 1.2 eV, it missed the refractive index measured below the gap by 3% on average, while Abbe numbers were about a quarter too high, and absorption near the edge was often only half the measured."}, "notes": ["The onsets share the error of HSE06's gap. In our tests on 150 semiconductors to which it gave 1 to 4 eV, HSE06 missed the measured gap by 0.3 eV on average, and was up to about 1 eV too narrow in ionic ones.", "The remaining notes are on the crystal's structure and ground state.", "The gap in r²SCAN+rVV10 is typically 20 to 30% too narrow, by our tests."], "caution": "Some of these results are doubtful; see the notes after them.", "values": {"refractive_index_at_long_wavelengths": 2.38, "electronic_permittivity": 5.66, "refractive_index_at_589_nm": 2.52, "refractive_index_at_589_nm_by_polarisation": {"across c": 2.52, "along c": 2.51}, "birefringence_at_long_wavelengths": 0.011, "birefringence_at_589_nm": 0.011, "abbe_number": 13, "onset_of_direct_absorption_at_1_per_μm_eV": 3.31, "onset_above_band_gap_eV": 0.26, "onset_of_direct_absorption_at_10_per_μm_eV": 3.86, "direct_absorption_at_589_nm_per_μm": 0, "efficiency_of_an_ideal_solar_cell_0.5_μm_thick_by_direct_absorption_percent": 2.0}, "structure": {"cell": {"a": 4.152, "c": 50.491}, "sites": [["Ca", "6c", 0, 0, 0.2006], ["Ca", "6c", 0, 0, 0.3982], ["Cd", "3a", 0, 0, 0], ["Se", "3b", 0, 0, 0.5], ["Se", "6c", 0, 0, 0.0988], ["Se", "6c", 0, 0, 0.3024]], "relaxed_in": "r²SCAN+rVV10", "starting_structure": "a calculated one from the Alexandria database"}, "ground_state": {"method": "r²SCAN+rVV10", "program": "dft", "energy_above_hull_meV_per_atom": 24, "magnetic_order": "none"}, "notes_on_the_results": {"notes": ["Every transition is moved up by 0.35 eV, which makes the least direct gap 3.27 eV, as in HSE06. The band gap in HSE06 is 3.05 eV, and without phonons nothing is absorbed between the two.", "The transition across r²SCAN+rVV10's least direct gap, at Γ, is allowed: its Kane energy 2|p|²/m is 3.52 eV, as a mean over polarisations (0.00 across c and 11 along c). Another strong transition lies only 0.07 eV higher, and isn't counted.", "The polarisations' onsets lie close together: their spread, from where one reaches 1 per μm to where all do, is 0.07 eV.", "Up to 10 eV, the mean ε₂, smoothed by 0.1 eV, has a peak of 10 at 5.0 eV.", "Sunlight (AM1.5G) offers 1.6 mA/cm² above the band gap of 3.05 eV, of which a film 500 nm thick on a mirror, with no reflection at its front, absorbs 0.8 by direct transitions. With only the radiative loss of a perfect absorber with that gap, a film's efficiency would be 2.0%.", "Spin–orbit coupling, which is left out, narrows the least direct gap by 0.12 eV, and may move the onsets by as much."]}, "run_times": {"this_property": ["HSE06 single point with band energies (10 atoms, 49 k-points, bands at 3 k-points): 47 s on 16 vCPUs (Intel Xeon).", "r²SCAN+rVV10 single point with independent-particle optics (10 atoms, 100 k-points, 137 bands, k·p interpolation between the k-points): 42 s on 4 vCPUs (AMD EPYC).", "r²SCAN+rVV10 single point with independent-particle optics (10 atoms, 100 k-points, 1 k-point for the optics, 41 empty bands): 19 s on 4 vCPUs (AMD EPYC).", "Together these used 17 vCPU-minutes."]}}